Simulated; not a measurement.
{"formula": "Mg5TeSe4", "space_group": "I-4m2", "property": "barrier to an ion's migration", "of": {"ion": "Se", "charge": -2, "mechanism": "vacancy", "path": "the easiest"}, "method": {"name": "HSE06 in a supercell, on paths from nudged elastic bands in the learned potential PET-MAD", "program": "The DFT code, with UPET 0.3.1 and ASE 3.30 for the paths", "known_error": "In our tests on 21 barriers of charged defects in insulators, nearly all of them vacancies, HSE06 missed the measured one by 0.16 eV on average and was too low in 17, where r²SCAN missed by 0.13 eV."}, "notes": ["The barrier is the least energy, above the lowest form of one isolated vacancy, at which the hops that were found join into an endless path. The energy to make the vacancy, its binding to other defects, and zero-point motion are left out.", "The potential's own figures come from structures that the learned potential PET-MAD relaxed and DFT didn't. The potential was trained on r²SCAN, and has no notion of charge.", "HSE06 samples the supercell's whole zone with one special k-point.", "Within one search, any second potential only recalculates the energies, with no atom moved, and its figures aren't given here.", "An element's sites are numbered in the order in which the structure lists them.", "The search follows a limited number of forms and hops, and can miss a lower path.", "Fixed settings of the search for hops, unless a run says otherwise: BFGS relaxes the defect's forms to 0.015 eV/Å or for 150 steps, whichever comes first. Each hop is first relaxed halfway along, in up to 5 of the roomiest ways past the atoms in between. Only hops that may bear on a barrier, and a few more, get a band, by one of those ways. Another way gets one only if its middle lies below that band's top, so a lower way can be missed. A band starts with 5 to 9 images between its ends, and has springs of 1 eV/Å² and the improved tangent. FIRE moves it to 0.3 eV/Å or for 25 steps, and then, with its top image climbing and looser limits for the others, to 0.04 eV/Å or for 80 steps. A band that passes a resting place is split there. A top image that hasn't settled is then moved on its own, by BFGS. A hop is given up if its ends relax to other places, if over 0.12 eV/Å is left on its top image, or if an atom jumps over 2.2 Å between images. In a larger cell BFGS relaxes each form and saddle to 0.01 eV/Å or for 110 steps, with a saddle kept from moving along its unstable mode, or along its band if none is found. It counts as lost there if its fastest atom's distance to one of its 4 nearest neighbours changes by over 0.3 Å. Any band still running 120 minutes into the search is stopped, and so is any relaxation at 180 minutes.", "Fixed settings of the denser bands in PET-MAD: up to 12 hops that still have no saddle, and may decide the easiest path or the barrier that was asked for, get such bands from two starts, and keep the lower. Those have 7 to 35 images between their ends, whatever number the run has set, and springs of 5 eV/Å². FIRE moves them whole for up to 250 steps, and only then do their top images climb, by BFGS. They are given up 220 minutes into the search, and in this potential the search's other two limits on time are 180 minutes longer than usual.", "Fixed settings of DFT's correction of a hop: it takes up to 10 quasi-Newton steps, which start from the potential's force constants and move no atom over 0.2 Å. They end once the next is predicted to change the energy by under 0.02 eV, or 0.06 after the last that is allowed, and that change is added. A saddle whose first forces reach 0.15 eV/Å (rms) is also tested by a step off it, if any step is left. HSE06 takes its own such steps after the semilocal functional's, from that one's geometry and force constants wherever it has settled the cell.", "The values leave out spin–orbit coupling.", "The remaining notes are on the crystal's structure and ground state.", "The gap in r²SCAN+rVV10 is typically 20 to 30% too narrow, by our tests."], "caution": "Some of these results are doubtful; see the notes after them.", "values": {"barrier_eV": 1.23, "path_crosses_the_crystal": "in the ab plane", "hops_calculated_in_DFT": [{"between": "Se2 and Se1", "length_Å": 4.18, "saddle_above_the_lowest_form_eV": 1.23}, {"between": "Se1 and Se1", "length_Å": 4.17, "saddle_above_the_lowest_form_eV": 1.36}], "energy_above_the_lowest_form_eV": {"Se2": 0.0, "Se1": 0.21}, "neighbours_of_the_moving_ion": {"at_the_limiting_saddle": "2 Mg at 2.50 to 2.86 Å, 3 more Mg at 2.95 to 3.10 Å and 2 Se at 3.59 Å", "nearest_other_atom_there": "Mg at 4.30 Å", "nearest_Mg_there_had_they_not_moved": "2.05 to 3.01 Å", "nearest_Mg_when_it_is_on_its_lattice_site": "4 at 2.58 Å"}, "by_the_learned_potential_alone": {"barrier_without_size_correction_eV": null, "energies_along_the_limiting_hop_without_size_correction_eV": [0.13, 0.49, 1.03, 1.28, 1.28, 1.27, 1.01, 0.46, 0.07], "limiting_hop_bows_by_Å": 0.5}}, "structure": {"cell": {"a": 4.274, "c": 29.988}, "sites": [["Mg", "2a", 0, 0, 0], ["Mg", "4e", 0, 0, 0.1925], ["Mg", "4e", 0, 0, 0.4041], ["Te", "2c", 0, 0.5, 0.25], ["Se", "4f", 0, 0.5, 0.048], ["Se", "4f", 0, 0.5, 0.6441]], "relaxed_in": "r²SCAN+rVV10", "starting_structure": "a calculated one, made by putting other elements into a structure from the Materials Project or the Crystallography Open Database and relaxing it with the learned potential PET-OMat"}, "ground_state": {"method": "r²SCAN+rVV10", "program": "dft", "energy_above_hull_meV_per_atom": 30, "magnetic_order": "none"}, "notes_on_the_results": {"notes": ["The supercell has 90 atoms and repeats every 12.8 Å, with the crystal's lattice held. The vacancy is made by removing Se²⁻, against a uniform background charge, so no polaron goes with it. The lattice is r²SCAN+rVV10's, and HSE06's own could give another barrier. Nothing is added to HSE06 for the dispersion forces that the ground state's method has. The potential has no notion of charge, so its own energies may be those of another charge.", "As the potential relaxes it in this supercell, without DFT, the vacancy is lowest at Se2. It is 0.07 eV higher at Se1. As DFT relaxed Se1, an atom moved 0.9 Å, so its energy may be another form's.", "The potential, which knows no charge, moves atoms of another element by over 0.7 Å, so DFT also started the charged vacancy without that move. From both starts DFT left those atoms in the same places, to within 0.6 Å, though these needn't be where the potential put them.", "For the vacancy, DFT's energy is that of a structure which the potential relaxed and DFT didn't, since DFT's forces on it were already small.", "The barrier isn't corrected for the strain between the defect and its periodic copies, which is often worth 0.1 eV. The potential's correction, from a cell of 180 atoms (17.5 Å), wasn't applied, since its energies shift there against each other by up to 0.31 eV, which is more than strain would explain, so the cell's size may matter more than usual. The potential's own barrier is about the same in both cells, at 1.28 and 1.30 eV.", "For comparison, r²SCAN+rVV10 by the DFT code puts the limiting saddle 1.23 eV above the same form of the vacancy, in the same supercell, where HSE06 has 1.23. r²SCAN+rVV10's forces were already small for the vacancy, which it left as the potential had relaxed it.", "On the vacancy as the potential had relaxed it, HSE06 found forces of 0.04 eV/Å (rms), for which the change from relaxing, under 0.02 eV, was only estimated. On the saddle as r²SCAN+rVV10 had relaxed it, HSE06 found forces of 0.01 eV/Å (rms), for which the change from relaxing, under 0.02 eV, was only estimated.", "Of 9 candidate hops, the potential has a finished band for 7. With no correction for the cell's size, it has the limiting hop's top at 1.28 eV. The lowest hops that this calculation left to the potential are one from Se1 to Se1, of 4.27 Å along a, with its top at 1.89 eV; another from Se1 to Se1, of 4.27 Å along a, at 1.92 eV. Those with no finished band include one from Se2 to Se1, of 5.76 Å along c, whose roughly relaxed middle lies at 3.02 eV.", "The potential's own barrier has no value, since the vacancy's forms shift against each other by 0.31 eV between supercells of 90 and 180 atoms. Taken as they stand, its energies give 1.28 eV in this supercell."]}, "run_times": {"this_property": ["HSE06 single point (10 atoms, 25 k-points): 20 s on 16 vCPUs (Intel Xeon).", "HSE06 single point, 6 runs (89 atoms, 1 k-point, charged cell): 75 s to 3.6 min each on 32 vCPUs, summing to 15 min.", "The learned potential PET-MAD, relaxations and nudged elastic bands for a vacancy's hops, then single points of the smaller cell in PET-OMat (89 atoms, at least 7 paths, minima and saddles relaxed again with 179 atoms): 11 min on 16 vCPUs (AMD EPYC).", "The learned potential PET-MAD, finite-difference Hessian to precondition DFT's steps, 5 runs (89 atoms): 63 to 81 s each on 4 vCPUs (AMD EPYC), summing to 5.8 min.", "r²SCAN+rVV10 single point, 17 runs (89 atoms, 1 k-point, charged cell): 17 to 52 s each on 16 vCPUs (Intel Xeon), summing to 8.4 min.", "Together these used 14 vCPU-hours."]}}